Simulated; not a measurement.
{"formula": "C3H16As2N2O8", "space_group": "C2/c", "property": "Bader charges", "method": {"name": "r²SCAN+rVV10, with Bader's analysis of the density", "program": "our DFT code", "known_error": "In our tests on over 100 crystals, our DFT code's and VASP's mean charges of an element differed by 0.01 e in the median, and by about 0.3 e at most, in perchlorates, where our DFT code's match a calculation with all the electrons."}, "notes": ["Sites are numbered by element in the order of the structure's list, and are given only where an element's atoms differ by 0.05 e or more.", "A Bader charge is not an oxidation state: in a salt it's usually smaller, and in an alloy it also counts how the atoms share the space.", "Our own script averages the atoms' charges, and gives any maximum of the density on a bond between two like atoms of a non-metal or metalloid to those atoms.", "The remaining notes are on the crystal's structure and ground state.", "In a crystal of molecules, the gap in r²SCAN+rVV10 was typically 35 to 45% narrower than by G₀W₀ in our tests."], "values": {"mean_charges_e": {"C": 0.2, "H": 0.38, "As": 2.82, "O": -1.24, "N": -1.17}, "charges_of_unlike_sites_e": {"C1": 0.01, "C2": 0.3, "H1": 0.65, "H2": 0.04, "H3": 0.05, "H4": 0.07, "H5": 0.49, "H6": 0.51, "H7": 0.65, "H8": 0.53}, "mean_basin_volumes_Å3": {"C": 8.1, "H": 3.5, "As": 8.0, "O": 16.7, "N": 12.8}}, "structure": {"cell": {"a": 18.906, "b": 4.582, "c": 14.914, "beta": 127.45}, "sites": [["C", "4e", 0, 0.1321, 0.25], ["C", "8f", 0.0817, 0.3196, 0.2963], ["H", "8f", -0.0079, 0.2356, 0.9405], ["H", "8f", 0.0118, -0.0088, 0.3171], ["H", "8f", 0.0729, 0.4553, 0.2301], ["H", "8f", 0.0952, 0.4602, 0.3642], ["H", "8f", 0.154, 0.0093, 0.2808], ["H", "8f", 0.1755, 0.0128, 0.4104], ["H", "8f", 0.1584, 0.3854, 0.6575], ["H", "8f", 0.217, 0.2736, 0.3758], ["As", "8f", 0.1405, 0.1577, 0.082], ["O", "8f", 0.0492, 0.3339, 0.9661], ["O", "8f", 0.105, 0.0947, 0.628], ["O", "8f", 0.1946, 0.4281, 0.1829], ["O", "8f", 0.2053, 0.0408, 0.0501], ["N", "8f", 0.162, 0.1364, 0.3434]], "relaxed_in": "r²SCAN+rVV10", "starting_structure": "a measured one from the Crystallography Open Database"}, "ground_state": {"method": "r²SCAN+rVV10", "program": "our DFT code", "energy_above_hull_meV_per_atom": 102, "magnetic_order": "none"}, "run_times": {"this_property": ["Our DFT code, r²SCAN+rVV10 single point with Bader charges (62 atoms, 80 k-points): 35 s on 16 vCPUs (Intel Xeon)."]}}